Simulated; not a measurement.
{"formula": "LaMg8Ir4", "space_group": "I4/mmm", "property": "Bader charges", "method": {"name": "r²SCAN, with Bader's analysis of the density", "program": "our DFT code", "known_error": "In our tests on over 100 crystals, our DFT code's and VASP's mean charges of an element differed by 0.01 e in the median, and by about 0.3 e at most, in perchlorates, where our DFT code's match a calculation with all the electrons."}, "notes": ["Sites are numbered by element in the order of the structure's list, and are given only where an element's atoms differ by 0.05 e or more.", "A Bader charge is not an oxidation state: in a salt it's usually smaller, and in an alloy it also counts how the atoms share the space.", "Our own script averages the atoms' charges, and gives any maximum of the density on a bond between two like atoms of a non-metal or metalloid to those atoms.", "Electrons between the atoms, as in an electride, count as an atom's unless the density has a maximum there.", "The values leave out spin–orbit coupling."], "values": {"mean_charges_e": {"La": 1.32, "Mg": 1.42, "Ir": -3.18}, "charges_of_unlike_sites_e": {"Mg1": 1.39, "Mg2": 1.45}, "mean_basin_volumes_Å3": {"La": 23.7, "Mg": 7.4, "Ir": 39.5}}, "structure": {"cell": {"a": 9.179, "c": 5.712}, "sites": [["La", "2a", 0, 0, 0], ["Mg", "8i", 0.3338, 0, 0], ["Mg", "8j", 0.2743, 0.5, 0], ["Ir", "8f", 0.25, 0.25, 0.25]], "relaxed_in": "r²SCAN", "starting_structure": "a calculated one from the Alexandria database"}, "ground_state": {"method": "r²SCAN", "program": "our DFT code", "energy_above_hull_meV_per_atom": 86, "magnetic_order": "none"}, "notes_on_the_results": {"notes": ["The remaining notes are on the crystal's structure and ground state.", "Spin–orbit coupling takes the ground state's density of states at the Fermi level from 0.46 to 0.57 per eV per atom."]}, "run_times": {"this_property": ["Our DFT code, r²SCAN single point with Bader charges (13 atoms, 360 k-points): 50 s on 4 vCPUs (Intel Xeon)."]}}